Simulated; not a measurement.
{"formula": "SbAs", "space_group": "R3m", "property": "an insulator's band gap by Slater's half-occupation idea, a semilocal stand-in for GW", "method": {"name": "the DFT-1/2 method, starting from the crystal as relaxed in r²SCAN+rVV10", "program": "VASP 6.6.1; Quantum ESPRESSO 7.5 for the free atoms' tabulated potentials", "run_in": "PBEsol-1/2", "in_general": "Ferreira, Marques and Teles's method (2008) adds to PBEsol the change in an atom's potential on losing half an electron, cut off to give the widest gap. It is self-consistent, without spin–orbit coupling. Against Tran and Blaha's measured gaps (2017), ours average 0.3 eV too wide for 32 semiconductors (at worst 1.0), and too narrow for five wide-gap oxides (0.5), seven wide-gap halides (1.0), and copper(I) oxide and halides (0.9). Quantum ESPRESSO's atomic code gives that change in the potential, and VASP the levels. Our own scripts trim the change, add it to the PAW data, choose the shells and radii, and find the band edges.", "caveats": ["Its base functional and its rule for d shells were kept here partly because the alternatives overshot measured gaps further, and this crystal may have been among those compared.", "SbAs is usually described with Sb and As sharing the one site of arsenic's structure. This is an ordered model of it, in R3m."]}, "caution": "Some of these results are doubtful; see the notes after them.", "values": {"band_gap_in_PBEsol-1/2_in_eV": 0.21, "excess_of_the_least_direct_gap_over_the_band_gap_in_PBEsol-1/2_in_eV": 0.26}, "structure": {"cell": {"a": 4.056, "c": 10.891}, "sites": [["Sb", "3a", 0, 0, 0.232], ["As", "3a", 0, 0, 0.771]], "relaxed_in": "r²SCAN+rVV10", "starting_structure": "a guess, made by ordering Sb and As on the sites of arsenic's structure, in the cell of an entry of the Crystallography Open Database"}, "notes_on_the_results": {"notes": ["Band gap in PBEsol-1/2, by VASP, on the structure that r²SCAN+rVV10 gave: 0.21 eV, indirect, from a point near k = (0.16, 0, 0.86) to the zone-boundary point k = (0.5, 0, 0.5). The least direct gap is 0.46 eV, at the zone-boundary point k = (0.5, 0, 0.5). The crystal's ground state gave it no gap, and this method can open one in a real semimetal too, since it overshoots most semiconductors' gaps and leaves out spin–orbit coupling. In our tests it gave two of four real semimetals about 0.6 eV. Here k is in the reciprocal axes of the conventional cell.", "In plain PBEsol, the valence top's projection on the atoms' orbitals is 32% As p, 29% Sb p, 18% Sb s and 14% As s. Several sets of shells were tried. Of those that ended with their shells at the top, this one gave the widest gap. Half an electron was taken from each of As 4p and Sb 5s.", "The radii were scanned on a coarser k-mesh, where plain PBEsol gives no gap, and its bands overlap by at least 0.43 eV. Each shell was scanned with the other kept shells corrected. With As 4p's potential cut off at 1.71, 2.00 and 2.34 Å, the gap is 0.12, 0.26 and 0.13 eV, against 0.00 without it, so 2.00 Å was taken. With Sb 5s's potential cut off at 0.89, 1.04 and 1.22 Å, the gap is 0.23, 0.26 and 0.23 eV, against 0.12 without it, so 1.04 Å was taken.", "With the correction, the projection is 66% As p and 27% Sb s at the valence top, and 67% Sb p and 23% As s at the conduction bottom.", "Band gap in r²SCAN+rVV10 itself, by our DFT code in the ground state: none, as the valence and conduction bands overlap, by at least 0.56 eV. The valence bands' top is at a point near k = (0.17, 0.01, 0.75), and the conduction bands' bottom at a point near k = (0.49, 0.02, 0.5)."], "on_the_method": {"caveats": ["The crystal's ground state gave it no gap, and this method can open one in a real semimetal too, since it overshoots most semiconductors' gaps and leaves out spin–orbit coupling. In our tests it gave two of four real semimetals about 0.6 eV."]}}, "run_times": {"this_calculation": ["VASP, PBEsol-1/2 ground state and band-edge search, with the coarser runs that choose the correction (2 atoms, 432 k-points): 5.1 min on 16 vCPUs (AMD EPYC)."]}}